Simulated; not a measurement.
{"formula": "KBi(NO3)Cl3", "space_group": "P2_1/c", "property": "relaxed structure and formation energy", "method": {"name": "r²SCAN", "program": "dft", "known_error": "On oxides and halides in our tests, it missed measured formation enthalpies by 0.07 eV per atom and volumes by 1% on average. Its competing phases and elements may have used any of our builds. Put on one zero, their energies agreed within 0.13 meV per atom in nine of ten, but about one magnetic run in fifty ended in another state."}, "notes": ["The values with spin–orbit coupling rest on a further run, with no atom moved. All the others leave it out. In our tests on four compounds of Pb, formation energies lay 0.12 eV per atom below measured enthalpies on average without the coupling, and 0.03 below with it.", "The hull is built from a list of measured and predicted phases of these elements, in the same method. Most of those were relaxed by a learned potential and then loosely by DFT, which in a few left the potential's cell as it was.", "Without spin–orbit coupling, which lowers free atoms of Tl, Pb, Bi and Po, the cohesive energy is too high.", "A label such as Cl1 counts that element's sites, in the structure's order.", "With spin–orbit coupling a gap in r²SCAN is usually too narrow, so it needn't be nearer the real one than the gap without."], "caution": "Some of these results are doubtful; see the notes after them.", "structure": {"cell": {"a": 9.204, "b": 8.69, "c": 9.565, "beta": 103.48}, "sites": [["K", "4e", 0.1396, 0.1025, 0.2982], ["Bi", "4e", 0.3497, 0.5911, 0.2994], ["N", "4e", 0.1746, 0.6997, 0.5415], ["Cl", "4e", 0.1418, 0.0778, 0.641], ["Cl", "4e", 0.3646, 0.1411, 0.9782], ["Cl", "4e", 0.4596, 0.5469, 0.814], ["O", "4e", 0.1151, 0.6244, 0.4322], ["O", "4e", 0.1217, 0.7987, 0.1503], ["O", "4e", 0.2927, 0.7254, 0.0421]], "relaxed_in": "r²SCAN", "before_relaxation": {"source": "a calculated one from the Materials Project", "space_group": "P2_1/c", "cell": {"a": 10.022, "b": 8.531, "c": 10.452, "beta": 112.48}, "sites": [["K", "4e", 0.1429, 0.085, 0.3055], ["Bi", "4e", 0.3637, 0.5803, 0.277], ["N", "4e", 0.1751, 0.7203, 0.4428], ["Cl", "4e", 0.1491, 0.0921, 0.6285], ["Cl", "4e", 0.3643, 0.1285, 0.9669], ["Cl", "4e", 0.4586, 0.5611, 0.809], ["O", "4e", 0.0948, 0.6376, 0.4808], ["O", "4e", 0.1502, 0.7331, 0.3112], ["O", "4e", 0.2837, 0.7054, 0.0257]]}}, "values": {"formation_energy_eV_per_atom": -1.126, "energy_above_hull_meV_per_atom": 0, "cohesive_energy_eV_per_atom": 3.39, "band_gap_eV": 3.9, "gap_is_direct": false, "least_direct_gap_eV": 3.93, "density_g_per_cm3": 3.72, "volume_Å3_per_atom": 20.67, "magnetic_order": "none", "formation_energy_with_spin_orbit_eV_per_atom": -1.076, "band_gap_with_spin_orbit_eV": 3.28, "least_direct_gap_with_spin_orbit_eV": 3.31, "dimensions_of_bonding": 3, "is_polar": false, "nearest_neighbours_Å": {"N–O": 1.25, "Bi–Cl": 2.57, "K–O": 2.82}, "neighbours": {"K": "3 O (1 at 2.82, 1 at 2.98 and 1 at 3.08 Å) and 5 Cl at 3.16 to 3.28 Å", "Bi": "5 Cl (3 at 2.57 to 2.63 and 2 at 3.00 to 3.30 Å) and 4 O at 2.66 to 2.96 Å", "N": "3 O (2 at 1.25 and 1 at 1.27 Å)", "Cl1": "1 Bi at 2.60 Å and 3 K (1 at 3.16, 1 at 3.19 and 1 at 3.28 Å)", "Cl2": "2 Bi at 2.63 and 3.00 Å and 1 K at 3.25 Å", "Cl3": "2 Bi at 2.57 and 3.30 Å and 1 K at 3.19 Å", "O1": "1 N at 1.25 Å, 1 Bi at 2.76 Å and 1 K at 2.82 Å", "O2": "1 N at 1.25 Å, 1 Bi at 2.88 Å and 2 K at 2.98 and 3.08 Å", "O3": "1 N at 1.27 Å and 2 Bi at 2.66 and 2.96 Å"}, "shortest_distances_of_other_pairs_Å": {"Bi–N": 3.18, "K–N": 3.66}, "lowest_mixture_of_other_formulas": [{"formula": "KBi2Cl7", "space_group": "P-1", "share_of_atoms": 0.476, "formation_energy_eV_per_atom": -1.407, "structure_is_by_analogy": true}, {"formula": "KNO3", "space_group": "Pnma", "share_of_atoms": 0.318, "formation_energy_eV_per_atom": -1.059, "structure_is_from": "the Materials Project"}, {"formula": "Bi(NO3)3", "space_group": "P2_1/c", "share_of_atoms": 0.206, "formation_energy_eV_per_atom": -0.487, "structure_is_by_analogy": true}], "energy_above_that_mixture_meV_per_atom": -19}, "measured": ["Measured: volume 20.47 Å³/atom (diffraction)."], "notes_on_the_results": {"notes": ["DFT reaches this structure both by itself and after a learned potential has taken the relaxation's first steps. No distortion of lower symmetry was looked for, except any that an order of spins or orbitals brings, so the crystal may be unstable against one.", "The crystal's relaxation moved far from the starting structure.", "Through its 5 Cl and 4 O, Bi shares edges with 1 Bi and 2 N, and corners with 4 Bi. Through its 3 O, N shares edges with 2 Bi. That count leaves out K.", "The formation energy is relative to bcc K, rhombohedral Bi, N₂ molecules, Cl₂ molecules and O₂ molecules.", "No moments survive from a start with parallel spins.", "The band gap is indirect, from Γ to the zone-boundary point k = (0.5, 0, 0). The least direct gap lies at a point near k = (0.4, 0.05, −0.03). Here k is in the reciprocal axes of the conventional cell.", "Its band edges weren't searched for again with spin–orbit coupling, so its gap with that may be too wide.", "Without spin–orbit coupling, a wide gap in r²SCAN of an oxide of Bi is typically within about 10% of the measured edge of absorption."]}, "run_times": {"relaxation_and_ground_state": ["The learned potential PET-MAD, first guess at the structure, which DFT may not use (36 atoms): 24 s on 4 vCPUs (AMD EPYC).", "r²SCAN single point, 3 runs (36 atoms): from 16 s (18 k-points, spin-polarised) to 23 s (60 k-points) on 16 vCPUs (AMD EPYC), summing to 59 s.", "r²SCAN single point (36 atoms, 12 k-points): 20 s on 4 vCPUs (AMD EPYC).", "r²SCAN relaxation, 3 runs (36 atoms): from 10 s (12 k-points, 2 steps) to 37 s (8 k-points, 16 steps) on 16 vCPUs, summing to 82 s.", "r²SCAN single point with band energies, 2 runs (36 atoms, 18 k-points): 23 s (bands at 42 k-points) and 26 s (bands at 48 k-points) on 16 vCPUs (AMD EPYC).", "r²SCAN+SOC single point with band energies (36 atoms, 12 k-points, bands at 15 k-points): 49 s on 16 vCPUs (AMD EPYC).", "Together these used 67 vCPU-minutes."]}}